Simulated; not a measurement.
{"formula": "CsTa3O6(SeO3)2", "space_group": "P-3m1", "property": "an insulator's gap by self-consistent GW, with excitons in the screening", "method": {"name": "QSGW with the vertex, starting from the crystal as relaxed in r²SCAN", "program": "VASP 6.6.1; our DFT code", "as_run": ["QSGW with the vertex, by VASP on top of our DFT code's G₀W₀, on the structure that r²SCAN relaxed in our DFT code, without spin–orbit coupling or phonons. Starting from HSE06, the levels and orbitals are iterated in both G and the screening, first plainly and then with the attraction between electrons and holes in the screening."], "by_quantity": ["band gap, least direct gap: QSGW with the vertex"], "in_general": "Quasiparticle self-consistent GW, with a vertex that adds the attraction between electrons and holes to its screening, and so removes most of plain QSGW's excess. A like method missed measured gaps by 0.3 eV on average over 101 crystals (Großmann and colleagues, 2025). Spin–orbit coupling and phonons, which both narrow gaps, are left out. Our DFT code calculates the first step and VASP the further cycles. Our own scripts extrapolate the first step in plane waves and k-points, add the cycles' change, corrected for their coarse mesh, and interpolate onto denser bands.", "caveats": ["The vertex's step is from 4 k-points, with 54 filled bands and 46 empty ones. The numerical error is about ±0.34 eV, its largest part from the vertex's bands and cycles."]}, "notes": ["QSGW with the vertex, by VASP on top of our DFT code's G₀W₀, on the structure that r²SCAN relaxed in our DFT code, without spin–orbit coupling or phonons. Starting from HSE06, the levels and orbitals are iterated in both G and the screening, first plainly and then with the attraction between electrons and holes in the screening.", "The attraction between electrons and holes makes the electrons screen more strongly, and that is what narrows the gap."], "structure": {"cell": {"a": 5.549, "c": 10.662}, "sites": [["Cs", "1a", 0, 0, 0], ["Ta", "1b", 0, 0, 0.5], ["Ta", "2d", "1/3", "2/3", 0.3016], ["Se", "2d", "1/3", "2/3", 0.7501], ["O", "6i", 0.1658, 0.8342, 0.3918], ["O", "6i", 0.4925, 0.5075, 0.8233]], "relaxed_in": "r²SCAN", "starting_structure": "a measured one from the Crystallography Open Database"}, "values": {"band_gap_by_QSGW_with_the_vertex_in_eV": 5.53, "least_direct_gap_by_QSGW_with_the_vertex_in_eV": 5.53}, "notes_on_the_results": {"notes": ["Band gap by QSGW with the vertex: 5.53 eV, direct, at A. Other k-points, in another valley or along a flat band, lie so near an edge in energy that whether the gap is direct is too close to tell. Taken at face value, the valence band is about as high at Γ as at A, and the conduction band is about as high at Γ as at A.", "Between the two edge states HSE06 gives a gap of 4.19 eV, one step of GW from it gives 5.13, QSGW gives 6.02 and QSGW with the vertex gives 5.53.", "Spin–orbit coupling narrows r²SCAN's gap by 0.08 eV, which isn't included."], "on_the_method": {"uncertainty_of_the_calculation": {"band gap": "0.34 eV"}}}, "run_times": {"this_calculation": ["Our DFT code, G₀W₀@HSE06 quasiparticle energies with their ground state (18 atoms, 9 k-points, 722 bands, 100 eV screening cutoff): 60 s on 4 vCPUs (Intel Xeon).", "Our DFT code, G₀W₀@HSE06 quasiparticle energies with their ground state (18 atoms, 18 k-points, 722 bands, 100 eV screening cutoff): 66 s on 16 vCPUs (Intel Xeon).", "Our DFT code, G₀W₀@r²SCAN quasiparticle energies with their ground state, 3 runs (18 atoms, 4 k-points): from 16 s (722 bands, 100 eV screening cutoff) to 90 s (1,465 bands, 165 eV screening cutoff) on 4 vCPUs (Intel Xeon), summing to 2.6 min.", "Our DFT code, G₀W₀@r²SCAN quasiparticle energies with their ground state (18 atoms, 4 k-points, 2,804 bands, 260 eV screening cutoff): 68 s on 16 vCPUs (AMD EPYC).", "Our DFT code, r²SCAN single point with band energies (18 atoms, 48 k-points, bands at 5 k-points): 13 s on 4 vCPUs (Intel Xeon).", "Our DFT code, r²SCAN+SOC single point with band energies (18 atoms, 48 k-points, with a search for the band edges over many further k-points): 10 s on 16 vCPUs (AMD EPYC)."]}}